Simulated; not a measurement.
{"formula": "Sr2Mn2SnO8", "space_group": "C2/m", "property": "surface energy and band edges", "of": {"face": "(1 1 0)", "termination": "O, with O at 0.39 Å and Sr at 0.67 Å beneath it as cut"}, "method": {"name": "r²SCAN+U (U = 1.7 eV on Mn) on a slab, with HSE06 for the band edges that are marked so", "program": "dft", "known_error": "Magnets with a gap are untested, and on ten faces of other crystals ionisation energies were on average 0.8 eV too low in r²SCAN and 0.4 eV off in HSE06, and up to 1.7 and 1.1 too low. No slab in those tests had a U."}, "notes": ["The slab was started in the crystal's magnetic order, and no other was tried at the face.", "The band edges are the crystal's own, and leave out the face's states in the gap.", "The moments are sizes, for each element's outermost atoms, however deep those lie. Each is within a sphere whose radius is about 0.4 of its atom's shortest bond, so a change in that bond at the face changes the value by that alone.", "The cut breaks 6.0 Mn–O (1.87 Å) and 6.0 Sr–O (2.40 Å) bonds per nm², for the two new faces together.", "With a U, the d or f electrons at a face may have several states, and no other was sought.", "The slab is bare and stoichiometric. A learned potential (PET-OMat) chose its cut and starting positions, from which r²SCAN+U relaxed it, with its middle held. A reconstruction may have been missed.", "The values leave out spin–orbit coupling.", "The remaining notes are on the crystal's structure and ground state.", "In our tests on oxides, the gap in r²SCAN with a U missed measured ones by 0.5 eV on average, and was about as often too wide as too narrow.", "r²SCAN+U can choose the wrong magnetic order, or give one to a crystal that really has none."], "values": {"surface_energy_J_per_m2": 0.93, "ionisation_energy_eV": 5.33, "electron_affinity_eV": 3.24, "ionisation_energy_hse06_eV": 6.17, "electron_affinity_hse06_eV": 2.83, "gap_at_face_eV": 1.48, "filled_surface_states_above_valence_top_eV": 0.3, "empty_surface_states_below_conduction_bottom_eV": 0.3, "tensile_surface_stress_averaged_over_directions_N_per_m": 0.6, "outer_atoms_move_out_from_slab_middle_A": {"O": -0.38}, "moment_within_spheres_of_topmost_atoms_μB": {"Mn": 2.4}, "their_moment_within_spheres_in_the_crystal_μB": {"Mn": 2.63}}, "structure": {"cell": {"a": 11.716, "b": 5.927, "c": 5.321, "beta": 109.77}, "sites": [["Sr", "4i", 0.2775, 0, 0.3213], ["Mn", "4g", 0, 0.2605, 0], ["Sn", "2c", 0, 0, 0.5], ["O", "4i", 0.0936, 0, 0.9122], ["O", "4i", 0.405, 0, 0.0445], ["O", "8j", 0.0973, 0.2323, 0.368]], "relaxed_in": "r²SCAN+U (U = 1.7 eV on Mn)", "starting_structure": "a calculated one from the Open Quantum Materials Database", "slab": {"atoms": 78, "thickness_A": 15.7, "surface_cell": {"a": 6.57, "b": 10.64, "gamma": 72.4}}}, "ground_state": {"method": "r²SCAN+U", "program": "dft", "energy_above_hull_meV_per_atom": 53, "magnetic_order": "antiferromagnetic"}, "run_times": {"this_property": ["The learned potential PET-OMat, first guess at the structure, which DFT may not use (26 atoms): 12 s on 4 vCPUs (Intel Xeon).", "The learned potential PET-OMat, screening and relaxations of candidate slabs, 4 runs: from 87 s (at most 96 atoms, 1 face) to 9.6 min (at most 200 atoms, 7 faces) on 16 vCPUs (AMD EPYC), summing to 17 min.", "r²SCAN+U relaxation in a fixed cell, 6 runs (spin-polarised, cell with vacuum): from 49 s (52 atoms, 6 k-points, 4 steps) to 3.7 min (156 atoms, 4 k-points, 5 steps) on 16 vCPUs (AMD EPYC), summing to 10 min.", "r²SCAN+U single point, 12 runs (spin-polarised): from 13 s (26 atoms, 40 k-points) to 2.7 min (156 atoms, 4 k-points, cell with vacuum) on 16 vCPUs (AMD EPYC), summing to 11 min.", "r²SCAN+U single point with band energies, 3 runs (spin-polarised, cell with vacuum): from 2.1 min (78 atoms, 8 k-points, bands at 18 k-points) to 6.8 min (156 atoms, 4 k-points, bands at 14 k-points) on 16 vCPUs (AMD EPYC), summing to 12 min.", "r²SCAN+U single point with band energies (26 atoms, 24 k-points, bands at 1 k-point, spin-polarised): 21 s on 4 vCPUs (AMD EPYC).", "HSE06 single point with band energies (26 atoms, 24 k-points, bands at 7 k-points, spin-polarised): 54 s on 16 vCPUs (AMD EPYC).", "HSE06 single point, 3 runs (spin-polarised, cell with vacuum): from 2.2 min (52 atoms, 4 k-points) to 12 min (104 atoms, 4 k-points) on 16 vCPUs (AMD EPYC), summing to 19 min.", "Together these used 19 vCPU-hours.", "These runs were for 3 cuts of its faces together."]}}